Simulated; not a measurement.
{"material": "P3₁21 GeO₂(10-10) on P4₂/mnm MoO₂(101)", "what": "A dielectric film's permittivity, and the inverse capacitance of its ideal interface, calculated in r²SCAN+rVV10", "check_against_measurements": "The interface capacitance from this method failed its check against measurements, so it is only an ideal, abrupt interface's and shouldn't be taken for a real device's. On six measured capacitors it did worse than guessing, being about 60 m²/F too low for two of amorphous Al₂O₃, for which sapphire stood in, and from 7 too low to 9 too high for the others. The permittivities were far better than guessing, but also missed the bars that were set beforehand: the static one through a few crystals with soft modes, and the electronic one narrowly.", "cell": {"method": "Both lattices are from r²SCAN+rVV10 in VASP, and the electrode is strained to fit the film. This is the pair's smallest fit, whose faces needn't be those that would grow. The learned potential PET-MAD, with D3's dispersion, relaxed 32 placings and chose the endings and how the two lie. r²SCAN+rVV10 in our DFT code then relaxed the stack to 0.01 eV/Å, within any symmetry that it nearly had, and with the electrode's last 3 Å held where that potential left it. The DFT runs have no spin. It wasn't searched for unstable modes, and nothing tests whether the two would react.", "film": {"bulk_lattice_lengths_A": [4.927, 4.927, 5.651], "atoms": 45, "thickness_between_outer_atoms_A": 19.7, "plane_at_the_interface_before_relaxing": "2 O"}, "electrode": {"bulk_lattice_lengths_A": [4.912, 4.912, 2.706], "atoms": 30, "thickness_between_outer_atoms_A": 11.0, "plane_at_the_interface_before_relaxing": "2 O", "strain_in_the_plane": "+0.8% and +0.3%"}, "shortest_distance_across": "1.75 Å, from the electrode's O to the film's Ge"}, "with_frozen_ions": {"method": "r²SCAN+rVV10, with electrons and then holes drawn in by a charged sheet over the film. The ions are frozen.", "program": "our DFT code", "no_value": "The gate changed the filling of the film's own levels by more than our limit, which is 2% of the added carriers, with both electrons and holes. That says nothing of a real stack's leakage, since this functional's gaps are too narrow and the levels may belong to the film's cut faces."}, "bulk_crystal": {"method": "The dielectric response of the film's bulk crystal in r²SCAN+rVV10, along the film's normal, at 0 K and in a fixed cell", "program": "our DFT code", "known_error": "Against measurements, the electronic value was 5% too high on average (41 crystals). The static one was a median of 5% off (43), but up to 60% too high where a mode is soft, and over three times too high in rutile.", "pressure_at_this_lattice_GPa": -0.1, "static_permittivity": 6.02, "electronic_permittivity": 2.99}, "structure": {"about": "As relaxed above. The first 45 atoms are the film's.", "cell_in_the_plane_A": [[4.927, 0.0], [0.0, 5.651]], "symbols": "O Ge O O O Ge Ge O O O Ge O O O Ge Ge O O O Ge O O O Ge Ge O O O Ge O O O Ge Ge O O O Ge O O O Ge Ge O O O O Mo Mo O O O O Mo Mo O O O O Mo Mo O O O O Mo Mo O O O O Mo Mo O O", "positions_A": "3.31 0.24 37.65; 4.00 1.59 36.77; 3.83 3.07 37.67; 0.72 1.15 36.40; 1.56 4.11 36.27; 3.21 4.39 36.73; 0.76 5.36 35.36; 4.06 4.76 35.21; 3.29 1.99 35.22; 1.43 0.22 33.85; 2.50 1.62 33.73; 1.61 3.08 33.37; 3.63 1.18 32.47; 4.30 4.08 32.03; 1.03 3.58 31.81; 3.48 -0.18 31.37; 1.85 4.94 31.09; 1.21 2.17 30.79; 4.10 0.33 29.83; 0.19 1.70 29.46; 4.14 3.11 29.10; 1.23 1.20 28.15; 1.85 4.07 27.78; 3.51 3.59 27.55; 1.04 -0.18 27.10; 4.31 4.98 26.86; 3.70 2.19 26.51; 1.66 0.32 25.55; 2.67 1.71 25.19; 1.67 3.10 24.85; 3.69 1.21 23.88; 4.31 4.08 23.52; 1.04 3.60 23.30; 3.50 5.47 22.83; 1.84 4.99 22.62; 1.23 2.20 22.27; 4.13 0.32 21.29; 0.19 1.72 20.96; 4.17 3.12 20.54; 1.20 1.28 19.61; 1.99 4.21 19.38; 3.51 3.46 18.95; 1.15 -0.14 18.62; 4.47 4.79 18.19; 3.48 2.07 17.94; 3.93 0.50 6.00; 3.73 3.32 6.00; 2.76 1.75 6.73; 4.90 4.58 6.73; 1.24 3.05 7.19; 1.49 0.22 7.19; 3.97 4.97 8.33; 3.69 2.15 8.33; 2.54 0.58 8.89; 0.20 3.41 8.89; 1.11 1.74 9.63; 1.62 4.56 9.63; 4.10 3.38 10.69; 3.56 0.55 10.69; 2.63 4.52 11.44; 0.10 1.69 11.43; 1.20 0.10 11.99; 1.54 2.92 11.99; 4.00 2.13 13.08; 3.66 4.95 13.08; 2.58 3.34 13.60; 0.15 0.55 13.62; 1.14 4.51 14.36; 1.62 1.64 14.39; 4.06 0.58 15.50; 3.66 3.39 15.56; 2.62 1.85 16.13; 0.17 4.52 16.04; 1.24 3.09 16.55; 1.57 0.21 16.95"}, "run_times": ["structure search with the learned potential PET-MAD and D3 (75 atoms): 300 s on 16 vCPUs (AMD EPYC).", "r²SCAN+rVV10 relaxation of the stack in our DFT code (75 atoms): 184 s on 16 vCPUs (AMD EPYC).", "r²SCAN+rVV10 gating of the stack with frozen ions in our DFT code, 2 runs (75 atoms): 242 to 293 s each on 16 vCPUs (AMD EPYC).", "r²SCAN+rVV10 dielectric response of the bulk crystal in our DFT code (9 atoms): 50 s on 16 vCPUs (AMD EPYC)."]}